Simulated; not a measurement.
{"formula": "Sr5Mo2N7", "space_group": "P-1", "property": "point defect", "of": {"defect": "N vacancy", "site": ["N", "2i", 0.4672, 0.3465, 0.4223]}, "method": {"name": "r²SCAN supercell at one k-point, searched from several starting structures in PBEsol, corrected for its size, and set against HSE06's band edges", "program": "VASP 6.6.1, with our DFT code for the band edges and the permittivity, and pydefect 0.10.1 for the correction", "known_error": "Seven anion vacancies' levels were 0.6 eV from measured ones on average; formation energies were 0.5 eV off for Schottky and Frenkel pairs, nearly all in halides, and a like calculation of neutral oxygen vacancies was 0.8 eV off."}, "notes": ["N₂ is taken as no richer than at 1000 K and 1 bar, and all else is at 0 K.", "The remaining notes are on the crystal's structure and ground state.", "The gap in r²SCAN is typically 20 to 30% too narrow, by our tests."], "caution": "Some of these results are doubtful; see the notes after them.", "structure": {"cell": {"a": 6.453, "b": 9.26, "c": 9.316, "alpha": 64.71, "beta": 83.38, "gamma": 89.38}, "sites": [["Sr", "2i", 0.0959, 0.2087, 0.4241], ["Sr", "2i", 0.2057, 0.4158, 0.6483], ["Sr", "2i", 0.237, 0.0115, 0.0595], ["Sr", "2i", 0.3473, 0.5904, 0.1746], ["Sr", "2i", 0.3972, 0.845, 0.7383], ["Mo", "2i", 0.0783, 0.3563, 0.0252], ["Mo", "2i", 0.3802, 0.785, 0.4134], ["N", "2i", 0.0318, 0.5518, 0.8234], ["N", "2i", 0.0892, 0.8082, 0.9645], ["N", "2i", 0.15, 0.6729, 0.3989], ["N", "2i", 0.2694, 0.9491, 0.4584], ["N", "2i", 0.3476, 0.2991, 0.0514], ["N", "2i", 0.451, 0.1359, 0.783], ["N", "2i", 0.4672, 0.3465, 0.4223]], "relaxed_in": "r²SCAN", "starting_structure": "a measured one from the Crystallography Open Database"}, "values": {"host_band_gap_eV": 2.09, "stable_charges": [1, 0], "further_charges_may_be_stable": true, "transition_levels": [{"charges": "+1/0", "above_valence_band_eV": 1.5, "below_conduction_band_eV": 0.59, "kind": "electron localised at the defect"}], "formation_energy_with_fermi_level_at_valence_band_top_eV": {"+1": 0.36, "0": 1.86}, "formation_energy_with_fermi_level_in_mid_gap_eV": 1.4, "growth_for_these_energies": {"favours_the_defect": "most", "chemical_potentials_from_elements_at_0_K_eV": {"N": -1.68}, "in_equilibrium_with": ["elemental Mo", "solid Sr₃MoN₄ from the Materials Project"]}, "opposite_growth": {"chemical_potentials_from_elements_at_0_K_eV": {"N": -1.03}, "in_equilibrium_with": ["N₂ gas at 1000 K and 1 bar"], "adds_to_formation_energy_eV": 0.65}, "unpaired_electrons": {"+1": 0, "0": 1}, "capture_of_a_carrier": {"charge_before": 0, "captures": "hole", "zero_phonon_line_eV": 1.5, "relaxation_energy_eV": 0.46, "mean_phonon_energy_meV": 72, "huang_rhys_factor": 6.3, "classical_barrier_to_nonradiative_capture_eV": 0.59, "emission_peak_if_radiative_eV": 1.04, "emission_width_at_300_K_eV": 0.45}}, "ground_state": {"method": "r²SCAN", "program": "our DFT code", "energy_above_hull_meV_per_atom": 0, "magnetic_order": "none"}, "notes_on_the_results": {"notes": ["Charges from +3 to −1 were calculated, in a supercell of 56 atoms whose images lie 9.9 Å apart. There, at one mean-value k-point, away from Γ, VASP relaxed nine defect structures with PBEsol, and then, with r²SCAN, the best at each charge that the defect held. A relaxation stops, often at its first step in the second functional, once it is predicted to gain under 4 meV more in the first or 8 meV in the second, and that gain is counted. One that runs out of steps may have up to 50 meV left. The size correction (after Kumagai and Oba) uses a static permittivity of 12.0 to 18.0 by axis. Of three sites it is on the one that is lowest at a charge of +1, by 0.40 and 0.56 eV in PBEsol. Its other charges were started only there, and on another site its levels may differ. Of the seven sites that N has, only three were calculated.", "Aligned by the mean electrostatic potential, HSE06's valence-band top lies 0.43 eV below r²SCAN's, and its conduction-band bottom 0.24 eV above r²SCAN's, whose gap is 1.42 eV with the supercell's settings. Unless it is said below, a deep level stays put while those edges move, so its depth changes by that edge's shift.", "At the level (+1/0) the electron is localised on a single Mo (one with 3 N neighbours). Its energy is taken from the orbital that it fills, in the distorted cell with that orbital empty, since r²SCAN would spread it out, and moves with the conduction-band bottom from r²SCAN to HSE06. It isn't known whether the defect can turn negative, since no starting structure put a second electron into the first one's distortion.", "At a charge of +1, its nearest Mo (at first 1.88 Å away) moves about 0.1 Å outwards. At a charge of 0 the defect has the localised electron. 56% of its orbital is on one Mo, with 16% in all on two N nearby. The Mo's 3 bonds to N, of 1.82 Å, lengthen by between 0.01 and 0.06 Å.", "At a charge of 0 the defect can capture a hole from the valence-band top, which frees 1.50 eV. The atoms then move, by 1.7 amu^½ Å in mass-weighted distance, and give 0.46 eV to phonons, so the emission peaks at 1.04 eV. Of that relaxation, 0.20 eV is the correction for the cell's size, mostly for the ions' polarisation beyond it. The motion and its forces are only those within the cell. By the forces that set off that motion, the phonons' mean energy is 72 meV, and so the Huang–Rhys factor is 6.3. That makes the band 0.43 eV wide at half its height in the cold, and 0.45 eV at 300 K. The two states' parabolas cross 0.59 eV up, which is the classical barrier to capture without light. Any error in HSE06's gap passes into these energies. Stiff modes rule the phonons' mean energy, so the Huang–Rhys factor is a lower bound. The hole is taken from its band's edge, though by this method it first traps itself in this crystal, by 0.34 eV, which would lower the zero-phonon line by as much. In our tests in GaN, this method's emission peaks were 0.15 to 0.9 eV too low.", "A separate search, for the crystal's doping limits, found this defect lower, with a formation energy at the valence-band top of 3.00 eV at a charge of −1 and 5.43 eV at −2, though perhaps on another site. So a stable charge or a level may be missing or wrong here."]}, "run_times": {"this_property": ["Our DFT code, r²SCAN single point (28 atoms, 24 k-points): 8 s on 16 vCPUs (AMD EPYC).", "Our DFT code, HSE06 single point with band energies (28 atoms, 36 k-points, bands at 2 k-points): 4.9 min on 32 vCPUs (AMD EPYC).", "Our DFT code, r²SCAN single point with band energies (28 atoms, 48 k-points, bands at 4 k-points): 15 s on 16 vCPUs (AMD EPYC).", "Our DFT code, r²SCAN DFPT Γ-point phonons, permittivity and Born charges with their ground state (28 atoms, 48 k-points, further k-points of its own for the field's response): 3.7 min on 16 vCPUs (AMD EPYC).", "pydefect, finite-size charge corrections, 18 runs: 2 to 5 s each on 4 vCPUs (AMD EPYC), summing to 46 s.", "Its runs, timed or not, include those on the perfect crystal, and any on an element, but not those behind its hull of competing phases."]}}